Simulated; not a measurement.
{"formula": "Li2YNpTe4", "space_group": "P2/m", "property": "orbital make-up of the electronic states", "method": {"name": "r²SCAN+rVV10, with Löwdin's projections of the states", "program": "our DFT code", "known_error": "In our tests on 61 crystals, our DFT code and VASP agreed within 0.05 eV on a centre and 1 point on a share nine times in ten, but another choice of orbitals often changes a share by 10 to 60% of itself, and typically moves a centre by 0.1 eV, or by 0.3 for an early metal's d and 0.7 for a metal's p."}, "notes": ["Our DFT code projects the states on free atoms' orbitals, made orthogonal by Löwdin's method, and our own script averages over energy, so counts and shares are approximate.", "The remaining notes are on the crystal's structure and ground state.", "A partly filled 5f shell has several states in r²SCAN, and a calculation can end in one that is up to 0.1 eV per atom above the lowest, with another gap and another ranking of the magnetic orders.", "The ground state's moments on neptunium are the spins alone, without the orbital moments that spin–orbit coupling brings. The real moments on neptunium, and their order, may be quite different, or they may vanish.", "Spin–orbit coupling, which is left out, splits the 5f bands of neptunium, and may change the band gap markedly.", "With moments on an open 5f shell, the gap in r²SCAN+rVV10 was typically one to two thirds of HSE06's in our tests, both without spin–orbit coupling, which may narrow them.", "r²SCAN+rVV10 can choose the wrong magnetic order, or give one to a crystal that really has none."], "caution": "The crystal's structure or ground state is in some doubt; see the notes after the results.", "structure": {"cell": {"a": 7.468, "b": 4.38, "c": 7.582, "beta": 109.77}, "sites": [["Li", "1a", 0, 0, 0], ["Li", "1f", 0, 0.5, 0.5], ["Y", "1e", 0.5, 0.5, 0], ["Np", "1g", 0.5, 0, 0.5], ["Te", "2m", 0.2433, 0, 0.7534], ["Te", "2n", 0.2405, 0.5, 0.2413]], "relaxed_in": "r²SCAN+rVV10", "starting_structure": "a calculated one from the Alexandria database"}, "values": {"filled_shells": null, "shares_of_the_band_edges_percent": null}, "ground_state": {"method": "r²SCAN+rVV10", "program": "our DFT code", "energy_above_hull_meV_per_atom": 0, "magnetic_order": "antiferromagnetic", "kind_of_order_is_decided_in_this_method": false}, "notes_on_the_results": {"notes": ["A run for this analysis departs from the ground state's: the energy differs by over 25 meV per atom and the gap between the same k-points is 0.27 eV in place of 0.64. So one of the two isn't converged, or they are in different states. For that reason its figures, which follow, don't count as the crystal's values. Filled states per atom, of the shells that this analysis covers, with their centre, and in brackets their mean energies around the 10% and the 90% mark: Y 4d, 1.8 electrons at −3.52 eV (−9.55 to −2.00); Np 6d, 2.1 electrons at −4.00 eV (−11.21 to −2.08); Np 5f, 4.2 electrons at −1.12 eV (−2.19 to −0.61); Te 5s, 1.7 electrons at −11.33 eV (−11.72 to −10.34); Te 5p, 4.7 electrons at −2.95 eV (−4.26 to −1.80). Energies are from the valence-band top, and states are counted down to −12 eV, or −17 for Y 4d, Np 6d, Te 5s and Te 5p. A shell may have gaps between its marks, and a little weight in a distant band can pull either one far out. The d shells of Y and Np are wide enough to take in part of their neighbours' states, so their counts can be too high. In reality the 5f states of Np are much changed by spin–orbit coupling and by correlation, which are left out, so their figures are only a rough guide.", "A run for this analysis departs from the ground state's: the energy differs by over 25 meV per atom and the gap between the same k-points is 0.27 eV in place of 0.64. So one of the two isn't converged, or they are in different states. For that reason its figures, which follow, don't count as the crystal's values. States within 0.3 eV of the valence-band top: 61% Np 5f, 30% Te 5p, 4% Np 6d and 3% Y 4d. The highest filled state itself is 56% Np 5f and 43% Te 5p. The d shell of Np is wide enough to take in part of its neighbours' states, so its share can be too high. States within 0.3 eV of the conduction-band bottom: 43% Np 5f, 26% Y 4d, 20% Np 6d, 6% Te 5p and 5% in other orbitals. The lowest empty state itself is 44% Np 6d, 41% Y 4d, 8% Te 5p and 8% in other orbitals. The analysis covers only Y 4d, Np 6d, Np 5f, Te 5s and Te 5p, so any other shell, such as the s of Li, Y and Np, counts among the other orbitals, however large its part. In reality the 5f states of Np are much changed by spin–orbit coupling and by correlation, which are left out, so their figures are only a rough guide.", "The remaining notes are on the crystal's structure and ground state.", "Its orders lie further apart than couplings of spins could put them, mostly by their fillings of the 5f orbitals, so the order is in doubt."]}, "run_times": {"this_property": ["Our DFT code, r²SCAN+rVV10 single point with density of states, 2 runs (16 atoms, 416-point k-mesh for the density of states, spin-polarised): 2.8 min (180 k-points) and 5.5 min (84 k-points) on 16 vCPUs (Intel Xeon)."]}}